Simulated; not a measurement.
{"formula": "MgNi4Zn", "space_group": "F-43m", "property": "electric field gradients and quadrupole couplings", "method": {"name": "r²SCAN", "program": "our DFT code", "known_error": "In our tests on 74 crystals, 83 quadrupole couplings of various elements lay typically 10% from the measured ones, and within 25% four times in five, though small ones can be far off."}, "notes": ["The gradients are for atoms at rest. Vzz is the tensor's principal value of largest size. A coupling is the size of eQVzz/h, for the isotope's tabulated quadrupole moment Q (Stone, IAEA, INDC(NDS)-0833, 2021).", "The gradient at Ni is less sure than the known error says. In our repeats of gradients over 0.3 × 10²¹ V/m² that passed our other checks, our DFT code's and VASP's sizes differed by over a quarter at 17 of 48 sites of Ni and 12 of 44 of Ir, against 4% of all others."], "structure": {"cell": {"a": 6.644}, "sites": [["Mg", "4a", 0, 0, 0], ["Ni", "16e", 0.6247, 0.6247, 0.6247], ["Zn", "4c", 0.25, 0.25, 0.25]], "relaxed_in": "r²SCAN", "starting_structure": "a calculated one from the Alexandria database"}, "values": {"sites": {"Mg": {"Vzz_1e21_V_per_m2": 0.0}, "Ni": {"Vzz_1e21_V_per_m2": -2.27, "asymmetry": 0.0, "Vzz_axis": "along ⟨111⟩", "isotope": "61Ni", "quadrupole_coupling_size_MHz": 8.88, "highest_NQR_line_MHz": 4.44}, "Zn": {"Vzz_1e21_V_per_m2": 0.0}}}, "ground_state": {"method": "r²SCAN", "program": "our DFT code", "energy_above_hull_meV_per_atom": 80, "magnetic_order": "none"}, "notes_on_the_results": {"notes": ["Among the atoms of Ni, Vzz lies along 4 different directions.", "By Löwdin's projections, Ni's d orbitals hold 8.96 electrons, and dxy + dx²−y² − (dxz + dyz)/2 − dz² is +0.14, with z along the axis of Vzz. These counts move charge from anions to cations, so they compare only between sites with like neighbours, and to about 0.03 electron. A positive imbalance makes Vzz more positive, but uneven p orbitals, which aren't counted, often outweigh it."]}, "run_times": {"this_property": ["Our DFT code, r²SCAN single point with electric field gradients, 2 runs (6 atoms): 15 s (14×14×14 k-mesh) and 27 s (5,488 k-points) on 4 vCPUs (AMD EPYC).", "Our DFT code, r²SCAN single point (6 atoms, 11×11×11 k-mesh): 12 s on 4 vCPUs (AMD EPYC).", "Together these used 3.6 vCPU-minutes."]}}